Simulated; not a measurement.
{"formula": "PrZn3", "space_group": "Pnma", "property": "phonon-limited electrical resistivity", "method": {"name": "Harmonic phonons and their coupling to the electrons by linear response in r²SCAN, without spin–orbit coupling, and then the Boltzmann equation, whose result our own script scales to the converged plasma energy", "program": "our DFT code", "known_error": "In our tests it gave 0.35 to 1.6 times the measured resistivities of 37 compounds, and typically 0.85 times, but no crystal in those tests has 4f moments."}, "notes": ["The mesh of phonons stands for a supercell 11 Å wide. The electrons' smearing of 0.4 eV, with which the phonons were calculated, can hide a weak charge-density wave. For the sums over the Fermi surface, the phonons and their coupling were interpolated onto a much denser mesh.", "The resistivity that is given without an axis is the inverse of the conductivity's mean over directions, the mean free path is a mean too, and the plasma energy a root mean square.", "The 4f moments of Pr, which would scatter the carriers too, are left out.", "In our tests on 20 superconductors, λ in r²SCAN was typically 1.5 times the value inferred from experiment.", "The remaining notes are on the crystal's structure and ground state.", "Pr is calculated as trivalent, with its 4f electrons held in the core, so their moment and levels are left out. Its PAW file is pslibrary's, regenerated with an added f projector that was set by agreement with VASP."], "caution": "Some of these results are doubtful; see the notes after them.", "structure": {"cell": {"a": 6.709, "b": 4.534, "c": 10.319}, "sites": [["Pr", "4c", 0.2216, 0.25, 0.1508], ["Zn", "4c", 0.0918, 0.25, 0.8517], ["Zn", "4c", 0.2663, 0.25, 0.4501], ["Zn", "4c", 0.4645, 0.25, 0.8875]], "relaxed_in": "r²SCAN", "starting_structure": "a calculated one from the Materials Project"}, "values": {"resistivity_300K_microohm_cm": 91, "resistivity_by_axis_300K_microohm_cm": {"a": 91, "b": 100, "c": 83}, "resistivity_rise_300K_percent_per_K": 0.34, "resistivity_77K_microohm_cm": 19, "resistivity_of_8nm_wire_along_best_of_three_axes_300K_microohm_cm": 99, "current_weighted_mean_free_path_300K_nm": 2.4, "drude_lifetime_300K_fs": 5.2, "electronic_thermal_conductivity_by_wiedemann_franz_300K_W_per_m_K": 8.1, "plasma_energy_eV": 3.2, "plasma_energy_by_axis_eV": {"a": 3.2, "b": 3.0, "c": 3.4}, "root_mean_square_fermi_speed_1e6_m_per_s": 0.35, "states_of_both_spins_at_fermi_level_per_eV_per_atom": 0.65, "electron_phonon_coupling_lambda": 0.82, "transport_electron_phonon_coupling": 0.85, "phonon_energy_below_which_half_of_the_transport_coupling_lies_meV": 9.6, "phonon_energy_below_which_half_of_the_resistivity_at_77K_lies_meV": 8.8}, "ground_state": {"method": "r²SCAN", "program": "our DFT code", "energy_above_hull_meV_per_atom": 15, "magnetic_order_without_4f_moments": "none"}, "notes_on_the_results": {"notes": ["In μΩ cm, the resistivity is 1207 times the transport coupling, λ_tr, over the square of the plasma energy in eV, times 0.98 for how fully 300 K excites the phonons, and times 0.94 for the rest: the current favours the states that scatter least, and the bands change within kT of the Fermi level. The rise with temperature and the value at 77 K are by Ziman's formula, which at 77 K lay 10 to 80% above the full Boltzmann equation in our tests.", "The mean free path is so short that a real crystal's resistivity would begin to saturate, below the value given. The wire is a square one along c, the best of three directions at right angles, whose walls scatter every electron diffusely. Wires in other directions may differ: in our two tests on cubic metals, they gave up to 7% more in NiAl, and about twice as much in ReO₃.", "The mean free path isn't scaled to the converged plasma energy, and its convergence with the mesh for the Fermi surface wasn't checked. With an eighth of the points on the mesh for the Fermi surface, the resistivity comes out within 1%, and the wire's differs by 1%. The full mesh's density of states is within 3% of the converged one. The phonons' own mesh wasn't refined. At q = (0, 0, 0.5), q = (0, 0.5, 0.5), q = (0.5, 0, 0), q = (0.5, 0, 0.5), q = (0.5, 0.5, 0) and q = (0.5, 0.5, 0.5) in the reciprocal axes of the cell that is given, where a distortion would double the primitive cell, the phonons are merely interpolated, so an instability there could be missed."]}, "run_times": {"this_property": ["Our DFT code, r²SCAN single point (16 atoms, 36 k-points): 11 s on 4 vCPUs (Intel Xeon).", "Our DFT code, r²SCAN single point (16 atoms, 288 k-points): 19 s on 16 vCPUs (Intel Xeon).", "Our DFT code, r²SCAN relaxation (16 atoms, 126 k-points, 5 steps): 20 s on 16 vCPUs (Intel Xeon).", "Our DFT code, r²SCAN DFPT electron–phonon coupling with its ground state, Boltzmann resistivity and Eliashberg equations (16 atoms, 108 k-points, 4-point q-mesh, 2,048-point fine k- and q-mesh): 3.1 h on 60 vCPUs (Intel Xeon).", "Together these used 189 vCPU-hours."]}}